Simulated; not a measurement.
{"formula": "MnCo5Ga4", "space_group": "P4/mmm", "property": "phonon spectrum", "method": {"name": "harmonic phonons by finite displacements in r²SCAN", "program": "The DFT code for the forces and phonopy 4.13 for the interpolation, with our own scripts for the force constants and sums", "known_error": "In our tests on crystals that r²SCAN makes magnetic metals, the highest optical frequency at Γ, without any longitudinal shift, was typically 4% from the measured one and at worst 19% (12 crystals), but it gave a stable ferromagnet (hcp Co) a large imaginary mode in two programs."}, "notes": ["The force constants are from frozen waves at 12 distinct wavevectors, on a superlattice that is at least 11 Å across.", "The electrons are smeared by 0.15 eV, which weakens any anomaly that comes from the Fermi surface.", "The sums over the modes are given whether or not the crystal survives to each temperature, and leave out anharmonicity, thermal expansion, the electrons' part and the spins' part.", "The forces are those of its calculated ferrimagnetic order at 0 K.", "The k-points can move a metal's low modes far: in our tests a denser mesh raised one by half in one metal, and made a large imaginary one real in another.", "An instability that the Fermi surface causes between the calculated wavevectors could be missed, as could a weak one to a uniform strain.", "The Debye temperature is that of a Debye spectrum with the same mean frequency, and can lie far from the usual one, which rests on the sound waves.", "The dispersion's lines are in the reciprocal axes of the conventional cell, and run from Γ up to the wave that doubles the primitive cell. A point with * is interpolated, which is least sure for the lowest branches, and can make a real mode imaginary.", "The remaining notes are on the crystal's structure and ground state.", "r²SCAN puts the magnetic metals Cr, Fe and Co too low in energy beside many of their compounds, so one that has been made can seem unstable, most of all where that element is among its competing phases.", "r²SCAN can give a metal moments that are too large, or that the real one lacks, and can choose the wrong order."], "structure": {"cell": {"a": 2.887, "c": 14.03}, "sites": [["Mn", "1a", 0, 0, 0], ["Co", "1d", 0.5, 0.5, 0.5], ["Co", "2h", 0.5, 0.5, 0.1017], ["Co", "2h", 0.5, 0.5, 0.3012], ["Ga", "2g", 0, 0, 0.1981], ["Ga", "2g", 0, 0, 0.4]], "relaxed_in": "r²SCAN", "starting_structure": "a calculated one from the Alexandria database"}, "values": {"has_imaginary_modes": false, "highest_frequency_cm-1": 304, "optical_frequencies_at_gamma_cm-1": [83, 83, 87, 87, 128, 131, 149, 149, 157, 157, 200, 200, 208, 208, 214, 224, 235, 235, 241, 244, 244, 255, 257, 257, 267, 267, 300], "frequencies_at_zone_boundary_cm-1": {"Z": [43, 43, 45, 45, 66, 69, 120, 120, 123, 123, 177, 177, 178, 184, 185, 185, 218, 218, 230, 230, 242, 243, 246, 246, 246, 254, 261, 267, 267, 300], "M": [122, 122, 141, 141, 153, 153, 168, 186, 187, 187, 196, 198, 203, 203, 203, 214, 219, 227, 232, 244, 246, 246, 247, 247, 276, 276, 283, 283, 298, 298], "A": [124, 124, 133, 133, 164, 164, 170, 176, 176, 181, 195, 203, 204, 211, 211, 214, 216, 226, 232, 234, 234, 244, 259, 259, 270, 270, 286, 286, 298, 298], "R": [132, 135, 140, 148, 151, 160, 162, 168, 172, 174, 175, 176, 177, 182, 184, 195, 197, 207, 216, 221, 238, 242, 246, 255, 268, 271, 274, 281, 298, 304], "X": [134, 137, 138, 145, 152, 158, 167, 168, 172, 175, 175, 176, 176, 182, 182, 195, 197, 207, 216, 221, 232, 246, 254, 257, 257, 267, 279, 284, 298, 304]}, "dispersion_cm-1": {"(ζ, 0, 0)": {"ζ = 0": [0, 0, 0, 83, 83, 87, 87, 128, 131, 149, 149, 157, 157, 200, 200, 208, 208, 214, 224, 235, 235, 241, 244, 244, 255, 257, 257, 267, 267, 300], "ζ = 1/4": [91, 95, 103, 105, 126, 127, 130, 130, 145, 160, 172, 175, 188, 195, 196, 197, 202, 218, 219, 227, 232, 246, 248, 252, 255, 257, 264, 266, 293, 293], "ζ = 1/2": [134, 137, 138, 145, 152, 158, 167, 168, 172, 175, 175, 176, 176, 182, 182, 195, 197, 207, 216, 221, 232, 246, 254, 257, 257, 267, 279, 284, 298, 304]}, "(ζ, ζ, 0)": {"ζ = 0": [0, 0, 0, 83, 83, 87, 87, 128, 131, 149, 149, 157, 157, 200, 200, 208, 208, 214, 224, 235, 235, 241, 244, 244, 255, 257, 257, 267, 267, 300], "ζ = 1/4": [91, 118, 122, 128, 135, 140, 149, 150, 168, 173, 175, 179, 196, 197, 207, 215, 222, 223, 226, 227, 237, 243, 249, 255, 256, 261, 264, 277, 283, 284], "ζ = 1/2": [122, 122, 141, 141, 153, 153, 168, 186, 187, 187, 196, 198, 203, 203, 203, 214, 219, 227, 232, 244, 246, 246, 247, 247, 276, 276, 283, 283, 298, 298]}, "(0, 0, ζ)": {"ζ = 0": [0, 0, 0, 83, 83, 87, 87, 128, 131, 149, 149, 157, 157, 200, 200, 208, 208, 214, 224, 235, 235, 241, 244, 244, 255, 257, 257, 267, 267, 300], "ζ = 1/4*": [22, 22, 34, 65, 65, 99, 104, 104, 138, 138, 157, 167, 167, 193, 193, 202, 214, 214, 233, 233, 233, 242, 245, 245, 251, 256, 260, 267, 267, 300], "ζ = 1/2": [43, 43, 45, 45, 66, 69, 120, 120, 123, 123, 177, 177, 178, 184, 185, 185, 218, 218, 230, 230, 242, 243, 246, 246, 246, 254, 261, 267, 267, 300]}}, "density_of_states": {"bin_width_cm-1": 20, "percent_of_modes": [0, 0, 0, 1, 2, 4, 8, 11, 11, 12, 10, 10, 13, 11, 7, 0]}, "mean_frequency_cm-1": 201, "mean_frequency_by_element_cm-1": {"Mn": 236, "Co": 203, "Ga": 191}, "debye_temperature_of_the_mean_frequency_K": 386, "widest_gap_cm-1": 0, "zero_point_energy_meV_per_atom": 37.4, "vibrational_free_energy_meV_per_atom": {"50 K": 37, "100 K": 35, "200 K": 21, "298 K": -3, "600 K": -119, "1000 K": -332}, "vibrational_entropy_J_per_K_mol_atoms": {"50 K": 1.3, "100 K": 7.0, "200 K": 19.1, "298 K": 27.9, "600 K": 44.5, "1000 K": 57.1}, "isochoric_heat_capacity_J_per_K_mol_atoms": {"50 K": 3.9, "100 K": 13.2, "200 K": 20.8, "298 K": 23.0, "600 K": 24.4, "1000 K": 24.8}, "isochoric_specific_heat_at_298_K_J_per_g_K": 0.365, "mean_on_site_force_constant_N_per_m": {"Mn": 190, "Co": 153, "Ga": 162}, "rms_displacement_along_one_axis_at_298_K_Å": {"Mn": 0.061, "Co": 0.067, "Ga": 0.066}, "rms_displacement_along_one_axis_at_0_K_Å": {"Mn": 0.038, "Co": 0.04, "Ga": 0.038}, "rms_displacement_by_axis_at_298_K_Å": {"Mn": {"c": 0.06, "perpendicular to c": 0.061}, "Co": {"c": 0.066, "perpendicular to c": 0.068}, "Ga": {"c": 0.065, "perpendicular to c": 0.066}}}, "ground_state": {"method": "r²SCAN", "program": "dft", "energy_above_hull_meV_per_atom": 13, "magnetic_order": "ferrimagnetic"}, "notes_on_the_results": {"notes": ["The zone's boundary is listed only where a wave doubles the cell. The softest mode there has 47% of its kinetic energy on Co, 36% on Ga and 17% on Mn, and moves the atoms mostly perpendicular to c.", "The spectrum has no gap wider than 6 cm⁻¹."]}, "run_times": {"this_property": ["r²SCAN single point, 58 runs (spin-polarised): from 12 s (10 atoms, 1,024 k-points) to 20 min (40 atoms, 256 k-points) on 16 vCPUs, summing to 5.6 h.", "r²SCAN single point, 6 runs (40 atoms, 256 k-points, spin-polarised): 6.2 to 11 min each on 32 vCPUs (Intel Xeon), summing to 55 min.", "phonopy, phonon spectrum and thermal properties from given force constants (10 atoms): 2 s on 4 vCPUs (AMD EPYC).", "phonopy, phonon density of states from given force constants (10 atoms): 2 s on 4 vCPUs (AMD EPYC).", "phonopy, phonon dispersion from given force constants (10 atoms): 1 s on 4 vCPUs (AMD EPYC).", "Together these used 119 vCPU-hours."]}}